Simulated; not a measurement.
{"material": "amorphous Hf₀.₆Mg₀.₄O₁.₃₇N₀.₁₅ on 4H-SiC", "family": "amorphous insulators on GaN and silicon carbide", "design": {"channel": "4H-SiC", "host": "Hf", "guest": "Mg", "share": 0.4, "nitrogen": 0.1}, "what": "one periodic stack of amorphous Hf₀.₆Mg₀.₄O₁.₃₇N₀.₁₅ and 4H-SiC(0001), with two interfaces", "formula": "Hf24Mg16C120H24N8O64Si120", "method": "Quenched from the melt with the learned potential PET-MAD, and partly relaxed in r²SCAN with the channel's inner planes held. The barriers use this stack's line-up, HSE06 edges for the channel, and dielectric-dependent PBE0 edges for the vibrating glass. The channel is two mirrored halves, whose backs are capped with hydrogen and face each other across a gap.", "check_against_measurements": {"summary": "Barriers for holes were compared with 18 photoemission values from three groups, mostly of simple oxides on GaN. A change of insulator within one group's values was 0.63 eV off, against 1.03 eV for predicting no change, but among the metal oxides alone it was hardly better than predicting no change. Barriers for electrons failed the same check (1.6 eV off, no better than no change), and oxynitrides, the interface's own dipole and the other properties are unchecked.", "properties": {"barrier for holes": {"bar": "missed, with an error in a change of 0.63 eV, where 0.5 was allowed and predicting no change gives 1.03", "least_change_taken_as_resolved": "0.65 eV"}}, "failed": {"barrier for electrons": "an error in a change of 1.63 eV, against a bar of 0.50 and 1.60 for predicting no change"}}, "known_limit": "Against 12 measured cases on GaN and SiC, ten of this method's conduction edges were within about 0.8 eV, as often high as low. MgO's was about 3 eV too low, and that of an oxide of Al and Ti 1.5 eV too high. So a change in the barrier for electrons between insulators was no better than predicting none.", "caveats": ["By our own rule, a cell is partly crystallised if its cations' strongest Bragg peak is over half a perfect crystal's. Glassy ones have 0.15 to 0.4 of it, and some lie between.", "The hybrid's gaps of these glasses can miss those of real films by about 2 eV either way. Silica's is 9.9 eV against a measured 8.9 (Afanas'ev and Stesmans, 2000), and MgO's barriers on GaN are 2.3 eV for holes and 0.1 for electrons, against a measured 1.2 and 2.8 (Supardan and colleagues, 2019)."], "against_photoemission": "This very pair wasn't compared. In the check's HfO₂ on 4H-SiC, the insulator's conduction edge over the channel's valence edge is 0.23 eV above one group's measured value, and the barrier for holes is 0.57 eV above one group's measured value. Nitrogen moves the valence edge, and this design may miss by another amount.", "quench_ps": 13.8, "partly_crystallised": false, "strongest_bragg_peak_of_the_cations": 0.334, "barriers_ev": {"electrons": 0.715, "holes": 1.571}, "r2scan_gap_at_one_k_point_ev": 2.747, "largest_force_left_ev_angstrom": 0.094, "structure_from_learned_potential": {"lattice_angstrom": [[9.228, 5.328, 0.0], [-9.228, 5.328, 0.0], [0.0, 0.0, 43.713]], "sites_fractional": [["Si", 0.005, 0.5071, 0.6268], ["Si", 0.1684, 0.8419, 0.6288], ["Si", 0.9999, 0.0018, 0.6253], ["Si", 0.1659, 0.3359, 0.6269], ["Si", 0.3374, 0.6745, 0.6273], ["Si", 0.3363, 0.1734, 0.6285], ["Si", 0.5047, 0.5072, 0.6266], ["Si", 0.6695, 0.838, 0.6266], ["Si", 0.5052, 0.0062, 0.6273], ["Si", 0.6696, 0.3401, 0.6263], ["Si", 0.8383, 0.672, 0.6259], ["Si", 0.8385, 0.174, 0.6286], ["C", 0.1712, 0.6747, 0.6136], ["C", 0.3373, 0.0061, 0.6141], ["C", 0.1693, 0.1706, 0.6128], ["C", 0.3355, 0.5053, 0.6135], ["C", 0.5028, 0.8386, 0.6129], ["C", 0.5023, 0.3389, 0.6129], ["C", 0.6698, 0.672, 0.6122], ["C", 0.8337, 0.0058, 0.6129], ["C", 0.6707, 0.1723, 0.6134], ["C", 0.8366, 0.5034, 0.6122], ["C", 0.0038, 0.8372, 0.6116], ["C", 0.0015, 0.3381, 0.6127], ["Si", 0.1674, 0.6683, 0.5697], ["Si", 0.3337, 0.001, 0.57], ["Si", 0.1675, 0.1673, 0.5695], ["Si", 0.3335, 0.5009, 0.5696], ["Si", 0.5002, 0.8341, 0.5693], ["Si", 0.5001, 0.3341, 0.5694], ["Si", 0.6671, 0.6676, 0.5691], ["Si", 0.8331, 0.0011, 0.5694], ["Si", 0.6675, 0.1676, 0.5696], ["Si", 0.8338, 0.5002, 0.5691], ["Si", 0.001, 0.8338, 0.569], ["Si", 0.9998, 0.3337, 0.5694], ["C", 0.1667, 0.5, 0.555], ["C", 0.3333, 0.8333, 0.555], ["C", 0.1667, 1.0, 0.555], ["C", 0.3333, 0.3333, 0.555], ["C", 0.5, 0.6667, 0.555], ["C", 0.5, 0.1667, 0.555], ["C", 0.6667, 0.5, 0.555], ["C", 0.8333, 0.8333, 0.555], ["C", 0.6667, 1.0, 0.555], ["C", 0.8333, 0.3333, 0.555], ["C", 0.0, 0.6667, 0.555], ["C", 0.0, 0.1667, 0.555], ["Si", 0.1667, 0.5, 0.5117], ["Si", 0.3333, 0.8333, 0.5117], ["Si", 0.1667, 1.0, 0.5117], ["Si", 0.3333, 0.3333, 0.5117], ["Si", 0.5, 0.6667, 0.5117], ["Si", 0.5, 0.1667, 0.5117], ["Si", 0.6667, 0.5, 0.5117], ["Si", 0.8333, 0.8333, 0.5117], ["Si", 0.6667, 1.0, 0.5117], ["Si", 0.8333, 0.3333, 0.5117], ["Si", 0.0, 0.6667, 0.5117], ["Si", 0.0, 0.1667, 0.5117], ["C", 0.1667, 0.6667, 0.4973], ["C", 0.3333, 0.0, 0.4973], ["C", 0.1667, 0.1667, 0.4973], ["C", 0.3333, 0.5, 0.4973], ["C", 0.5, 0.8333, 0.4973], ["C", 0.5, 0.3333, 0.4973], ["C", 0.6667, 0.6667, 0.4973], ["C", 0.8333, 0.0, 0.4973], ["C", 0.6667, 0.1667, 0.4973], ["C", 0.8333, 0.5, 0.4973], ["C", 0.0, 0.8333, 0.4973], ["C", 0.0, 0.3333, 0.4973], ["Si", 0.1667, 0.6667, 0.4541], ["Si", 0.3333, 0.0, 0.4541], ["Si", 0.1667, 0.1667, 0.4541], ["Si", 0.3333, 0.5, 0.4541], ["Si", 0.5, 0.8333, 0.4541], ["Si", 0.5, 0.3333, 0.4541], ["Si", 0.6667, 0.6667, 0.4541], ["Si", 0.8333, 0.0, 0.4541], ["Si", 0.6667, 0.1667, 0.4541], ["Si", 0.8333, 0.5, 0.4541], ["Si", 0.0, 0.8333, 0.4541], ["Si", 0.0, 0.3333, 0.4541], ["C", 1.0, 0.5, 0.4398], ["C", 0.1667, 0.8333, 0.4398], ["C", 0.0, 0.0, 0.4398], ["C", 0.1667, 0.3333, 0.4398], ["C", 0.3333, 0.6667, 0.4398], ["C", 0.3333, 0.1667, 0.4398], ["C", 0.5, 0.5, 0.4398], ["C", 0.6667, 0.8333, 0.4398], ["C", 0.5, 1.0, 0.4398], ["C", 0.6667, 0.3333, 0.4398], ["C", 0.8333, 0.6667, 0.4398], ["C", 0.8333, 0.1667, 0.4398], ["Si", 1.0, 0.5, 0.3965], ["Si", 0.1667, 0.8333, 0.3965], ["Si", 0.0, 0.0, 0.3965], ["Si", 0.1667, 0.3333, 0.3965], ["Si", 0.3333, 0.6667, 0.3965], ["Si", 0.3333, 0.1667, 0.3965], ["Si", 0.5, 0.5, 0.3965], ["Si", 0.6667, 0.8333, 0.3965], ["Si", 0.5, 1.0, 0.3965], ["Si", 0.6667, 0.3333, 0.3965], ["Si", 0.8333, 0.6667, 0.3965], ["Si", 0.8333, 0.1667, 0.3965], ["C", 0.1667, 0.6667, 0.3821], ["C", 0.3333, 0.0, 0.3821], ["C", 0.1667, 0.1667, 0.3821], ["C", 0.3333, 0.5, 0.3821], ["C", 0.5, 0.8333, 0.3821], ["C", 0.5, 0.3333, 0.3821], ["C", 0.6667, 0.6667, 0.3821], ["C", 0.8333, 0.0, 0.3821], ["C", 0.6667, 0.1667, 0.3821], ["C", 0.8333, 0.5, 0.3821], ["C", 0.0, 0.8333, 0.3821], ["C", 0.0, 0.3333, 0.3821], ["H", 0.1667, 0.6667, 0.3576], ["H", 0.3333, 0.0, 0.3576], ["H", 0.1667, 0.1667, 0.3576], ["H", 0.3333, 0.5, 0.3576], ["H", 0.5, 0.8333, 0.3576], ["H", 0.5, 0.3333, 0.3576], ["H", 0.6667, 0.6667, 0.3576], ["H", 0.8333, 0.0, 0.3576], ["H", 0.6667, 0.1667, 0.3576], ["H", 0.8333, 0.5, 0.3576], ["H", 0.0, 0.8333, 0.3576], ["H", 0.0, 0.3333, 0.3576], ["Si", 0.9995, 0.4995, 0.9988], ["Si", 0.1639, 0.8294, 0.0001], ["Si", 0.9987, 0.0002, 0.0002], ["Si", 0.164, 0.3315, 0.9989], ["Si", 0.3332, 0.6666, 0.9974], ["Si", 0.3302, 0.1682, 0.0006], ["Si", 0.4953, 0.4975, 0.9992], ["Si", 0.6628, 0.8363, 0.9978], ["Si", 0.5001, 0.0002, 0.0024], ["Si", 0.6664, 0.3322, 0.0002], ["Si", 0.8325, 0.6649, 0.0005], ["Si", 0.8277, 0.1633, 0.9983], ["C", 0.1656, 0.6646, 0.0135], ["C", 0.3298, 0.9994, 0.0138], ["C", 0.1646, 0.1667, 0.0145], ["C", 0.3309, 0.4988, 0.0134], ["C", 0.4978, 0.8319, 0.0144], ["C", 0.4991, 0.3334, 0.0139], ["C", 0.6641, 0.6665, 0.0125], ["C", 0.8308, 0.9996, 0.0137], ["C", 0.6664, 0.1675, 0.015], ["C", 0.8335, 0.4995, 0.0141], ["C", 0.9986, 0.8318, 0.0141], ["C", 0.9969, 0.3315, 0.0125], ["Si", 0.1666, 0.6661, 0.0571], ["Si", 0.3323, 0.9997, 0.0577], ["Si", 0.1662, 0.167, 0.0577], ["Si", 0.333, 0.5, 0.057], ["Si", 0.4998, 0.8326, 0.0574], ["Si", 0.4998, 0.3336, 0.0576], ["Si", 0.666, 0.6668, 0.0569], ["Si", 0.8325, 0.0, 0.0571], ["Si", 0.6672, 0.167, 0.0579], ["Si", 0.8337, 0.5, 0.0576], ["Si", 0.9997, 0.8329, 0.0576], ["Si", 0.9994, 0.3329, 0.0568], ["C", 0.1667, 0.5, 0.0719], ["C", 0.3333, 0.8333, 0.0719], ["C", 0.1667, 1.0, 0.0719], ["C", 0.3333, 0.3333, 0.0719], ["C", 0.5, 0.6667, 0.0719], ["C", 0.5, 0.1667, 0.0719], ["C", 0.6667, 0.5, 0.0719], ["C", 0.8333, 0.8333, 0.0719], ["C", 0.6667, 1.0, 0.0719], ["C", 0.8333, 0.3333, 0.0719], ["C", 0.0, 0.6667, 0.0719], ["C", 0.0, 0.1667, 0.0719], ["Si", 0.1667, 0.5, 0.1152], ["Si", 0.3333, 0.8333, 0.1152], ["Si", 0.1667, 1.0, 0.1152], ["Si", 0.3333, 0.3333, 0.1152], ["Si", 0.5, 0.6667, 0.1152], ["Si", 0.5, 0.1667, 0.1152], ["Si", 0.6667, 0.5, 0.1152], ["Si", 0.8333, 0.8333, 0.1152], ["Si", 0.6667, 1.0, 0.1152], ["Si", 0.8333, 0.3333, 0.1152], ["Si", 0.0, 0.6667, 0.1152], ["Si", 0.0, 0.1667, 0.1152], ["C", 0.1667, 0.6667, 0.1296], ["C", 0.3333, 0.0, 0.1296], ["C", 0.1667, 0.1667, 0.1296], ["C", 0.3333, 0.5, 0.1296], ["C", 0.5, 0.8333, 0.1296], ["C", 0.5, 0.3333, 0.1296], ["C", 0.6667, 0.6667, 0.1296], ["C", 0.8333, 0.0, 0.1296], ["C", 0.6667, 0.1667, 0.1296], ["C", 0.8333, 0.5, 0.1296], ["C", 0.0, 0.8333, 0.1296], ["C", 0.0, 0.3333, 0.1296], ["Si", 0.1667, 0.6667, 0.1728], ["Si", 0.3333, 0.0, 0.1728], ["Si", 0.1667, 0.1667, 0.1728], ["Si", 0.3333, 0.5, 0.1728], ["Si", 0.5, 0.8333, 0.1728], ["Si", 0.5, 0.3333, 0.1728], ["Si", 0.6667, 0.6667, 0.1728], ["Si", 0.8333, 0.0, 0.1728], ["Si", 0.6667, 0.1667, 0.1728], ["Si", 0.8333, 0.5, 0.1728], ["Si", 0.0, 0.8333, 0.1728], ["Si", 0.0, 0.3333, 0.1728], ["C", 1.0, 0.5, 0.1871], ["C", 0.1667, 0.8333, 0.1871], ["C", 0.0, 0.0, 0.1871], ["C", 0.1667, 0.3333, 0.1871], ["C", 0.3333, 0.6667, 0.1871], ["C", 0.3333, 0.1667, 0.1871], ["C", 0.5, 0.5, 0.1871], ["C", 0.6667, 0.8333, 0.1871], ["C", 0.5, 1.0, 0.1871], ["C", 0.6667, 0.3333, 0.1871], ["C", 0.8333, 0.6667, 0.1871], ["C", 0.8333, 0.1667, 0.1871], ["Si", 1.0, 0.5, 0.2304], ["Si", 0.1667, 0.8333, 0.2304], ["Si", 0.0, 0.0, 0.2304], ["Si", 0.1667, 0.3333, 0.2304], ["Si", 0.3333, 0.6667, 0.2304], ["Si", 0.3333, 0.1667, 0.2304], ["Si", 0.5, 0.5, 0.2304], ["Si", 0.6667, 0.8333, 0.2304], ["Si", 0.5, 1.0, 0.2304], ["Si", 0.6667, 0.3333, 0.2304], ["Si", 0.8333, 0.6667, 0.2304], ["Si", 0.8333, 0.1667, 0.2304], ["C", 0.1667, 0.6667, 0.2448], ["C", 0.3333, 0.0, 0.2448], ["C", 0.1667, 0.1667, 0.2448], ["C", 0.3333, 0.5, 0.2448], ["C", 0.5, 0.8333, 0.2448], ["C", 0.5, 0.3333, 0.2448], ["C", 0.6667, 0.6667, 0.2448], ["C", 0.8333, 0.0, 0.2448], ["C", 0.6667, 0.1667, 0.2448], ["C", 0.8333, 0.5, 0.2448], ["C", 0.0, 0.8333, 0.2448], ["C", 0.0, 0.3333, 0.2448], ["H", 0.1667, 0.6667, 0.2693], ["H", 0.3333, 0.0, 0.2693], ["H", 0.1667, 0.1667, 0.2693], ["H", 0.3333, 0.5, 0.2693], ["H", 0.5, 0.8333, 0.2693], ["H", 0.5, 0.3333, 0.2693], ["H", 0.6667, 0.6667, 0.2693], ["H", 0.8333, 0.0, 0.2693], ["H", 0.6667, 0.1667, 0.2693], ["H", 0.8333, 0.5, 0.2693], ["H", 0.0, 0.8333, 0.2693], ["H", 0.0, 0.3333, 0.2693], ["O", 0.1676, 0.3223, 0.9613], ["O", 0.0387, 0.3992, 0.8362], ["Mg", 0.88, 0.324, 0.9323], ["Hf", 0.661, 0.1856, 0.6958], ["O", 0.4971, 0.0007, 0.7832], ["N", 0.8524, 0.1431, 0.811], ["Mg", 0.3232, 0.5001, 0.6855], ["Mg", 0.7479, 0.6269, 0.8208], ["Hf", 0.8682, 0.2117, 0.8646], ["Hf", 0.4793, 0.3424, 0.6973], ["Hf", 0.0392, 0.9685, 0.8778], ["O", 0.7422, 0.2924, 0.8468], ["Mg", 0.2936, 0.501, 0.7488], ["O", 0.2869, 0.3979, 0.8414], ["O", 0.3294, 0.475, 0.9022], ["N", 0.6617, 0.8462, 0.9581], ["O", 0.6736, 0.3423, 0.9626], ["O", 0.1492, 0.8201, 0.7933], ["O", 0.166, 0.8256, 0.9615], ["O", 0.7463, 0.1581, 0.9025], ["O", 0.2169, 0.1657, 0.8957], ["Hf", 0.6209, 0.9948, 0.9307], ["O", 0.3452, 0.1859, 0.666], ["O", 0.7101, 0.2731, 0.784], ["Hf", 0.1969, 0.5027, 0.8719], ["Hf", 0.0878, 0.2466, 0.8142], ["Hf", 0.8479, 0.9362, 0.8123], ["O", 0.875, 0.8284, 0.8485], ["O", 0.6798, 0.9011, 0.7793], ["O", 0.6691, 0.6589, 0.9128], ["O", 0.5909, 0.4998, 0.7834], ["N", 0.5306, 0.2186, 0.7261], ["O", 0.4888, 0.4856, 0.9601], ["Hf", 0.9994, 0.7722, 0.7617], ["Mg", 0.2153, 0.0106, 0.8153], ["Hf", 0.079, 0.9523, 0.6977], ["O", 0.505, 0.5127, 0.6649], ["O", 0.346, 0.6843, 0.6662], ["O", 0.886, 0.5499, 0.7691], ["Hf", 0.6785, 0.4149, 0.7567], ["Mg", 0.4074, 0.4611, 0.8021], ["Hf", 0.482, 0.8163, 0.81], ["O", 0.2238, 0.3404, 0.7783], ["O", 0.6604, 0.8304, 0.6647], ["O", 0.2871, 0.6901, 0.8417], ["O", 0.4956, 0.3394, 0.9081], ["O", 0.1784, 0.9804, 0.7407], ["N", 0.8382, 0.6684, 0.6644], ["Mg", 0.8848, 0.4164, 0.8103], ["Mg", 0.7757, 0.4725, 0.8672], ["O", 0.5253, 0.0107, 0.6656], ["O", 0.4195, 0.6371, 0.7816], ["Hf", 0.3714, 0.8675, 0.877], ["O", 0.1595, 0.3419, 0.664], ["O", 0.9019, 0.5813, 0.8338], ["O", 0.1789, 0.6687, 0.8969], ["O", 0.845, 0.1878, 0.6669], ["Mg", 0.1055, 0.721, 0.8332], ["Mg", 0.3781, 0.9996, 0.7458], ["O", 0.6583, 0.0269, 0.7216], ["Hf", 0.0131, 0.2807, 0.7028], ["O", 0.9966, 0.5031, 0.9604], ["N", 0.0602, 0.0519, 0.7977], ["N", 0.6867, 0.5217, 0.7163], ["Mg", 0.1257, 0.145, 0.7543], ["Mg", 0.6241, 0.702, 0.764], ["Hf", 0.7526, 0.111, 0.7681], ["O", 0.8347, 0.6622, 0.9616], ["O", 0.667, 0.3412, 0.6648], ["O", 0.1813, 0.9061, 0.8573], ["Mg", 0.3354, 0.0071, 0.9459], ["Mg", 0.4764, 0.6577, 0.933], ["O", 0.0302, 0.6994, 0.7179], ["O", 0.501, 0.0079, 0.965], ["O", 0.8258, 0.7654, 0.7843], ["O", 0.8416, 0.503, 0.9103], ["Hf", 0.836, 0.8443, 0.9374], ["O", 0.1661, 0.4874, 0.7144], ["O", 0.3271, 0.1708, 0.9623], ["O", 0.1676, 0.8519, 0.6665], ["O", 0.9965, 0.9929, 0.963], ["O", 0.3486, 0.8337, 0.72], ["O", 0.3384, 0.6673, 0.9608], ["O", 0.3673, 0.4047, 0.7201], ["O", 0.5526, 0.7092, 0.7206], ["Hf", 0.8724, 0.5384, 0.6943], ["O", 0.0048, 0.1262, 0.8554], ["O", 0.8431, 0.3453, 0.714], ["O", 0.8464, 0.95, 0.8996], ["O", 0.5185, 0.815, 0.8994], ["Hf", 0.6618, 0.4823, 0.9332], ["O", 0.8888, 0.8423, 0.7211], ["Mg", 0.6746, 0.775, 0.8757], ["Hf", 0.72, 0.7111, 0.6945], ["Hf", 0.2967, 0.3042, 0.9314], ["O", 0.436, 0.0065, 0.9102], ["O", 0.013, 0.5207, 0.6644], ["Hf", 0.4114, 0.327, 0.8639], ["O", 0.6212, 0.7727, 0.8316], ["O", 0.8079, 0.1576, 0.9608], ["O", 0.0136, 0.363, 0.8941], ["O", 0.9913, 0.9919, 0.6618], ["O", 0.9419, 0.2, 0.7468], ["O", 0.0049, 0.822, 0.9116], ["O", 0.0945, 0.1456, 0.7101], ["Hf", 0.5622, 0.1509, 0.8213], ["Hf", 0.0432, 0.6679, 0.9291], ["N", 0.4027, 0.1964, 0.8294], ["Mg", 0.187, 0.6903, 0.6943], ["Hf", 0.5135, 0.8496, 0.6981], ["N", 0.516, 0.9713, 0.8441], ["O", 0.6061, 0.4925, 0.8527]]}, "structure_after_r2scan": {"lattice_angstrom": [[9.228, 5.328, 0.0], [-9.228, 5.328, 0.0], [0.0, 0.0, 43.713]], "sites_fractional": [["Si", 0.0048, 0.5035, 0.6265], ["Si", 0.1682, 0.8379, 0.6287], ["Si", 0.9979, 0.9972, 0.6267], ["Si", 0.1647, 0.333, 0.6267], ["Si", 0.3369, 0.6705, 0.6273], ["Si", 0.3336, 0.1683, 0.6293], ["Si", 0.5022, 0.5025, 0.6265], ["Si", 0.6695, 0.8343, 0.6266], ["Si", 0.5047, 0.0024, 0.6275], ["Si", 0.6686, 0.3367, 0.6264], ["Si", 0.8367, 0.6676, 0.6262], ["Si", 0.8378, 0.1708, 0.6284], ["C", 0.1708, 0.6717, 0.6135], ["C", 0.3369, 0.0033, 0.6143], ["C", 0.1674, 0.1666, 0.6135], ["C", 0.3341, 0.5019, 0.6131], ["C", 0.5026, 0.8355, 0.613], ["C", 0.5001, 0.3339, 0.6134], ["C", 0.6684, 0.6681, 0.6123], ["C", 0.8339, 0.0027, 0.6131], ["C", 0.6697, 0.1694, 0.6135], ["C", 0.8358, 0.4999, 0.6122], ["C", 0.0029, 0.8346, 0.612], ["C", 0.0008, 0.335, 0.6124], ["Si", 0.1674, 0.6679, 0.5697], ["Si", 0.3337, 0.0007, 0.5701], ["Si", 0.167, 0.1663, 0.5699], ["Si", 0.3332, 0.5004, 0.5696], ["Si", 0.5002, 0.8335, 0.5695], ["Si", 0.4995, 0.3329, 0.5696], ["Si", 0.6669, 0.667, 0.5693], ["Si", 0.8334, 0.0006, 0.5696], ["Si", 0.6674, 0.1671, 0.5697], ["Si", 0.8337, 0.4996, 0.5692], ["Si", 0.0008, 0.8334, 0.5694], ["Si", 0.9996, 0.3332, 0.5694], ["C", 0.1667, 0.5, 0.555], ["C", 0.3333, 0.8333, 0.555], ["C", 0.1667, 1.0, 0.555], ["C", 0.3333, 0.3333, 0.555], ["C", 0.5, 0.6667, 0.555], ["C", 0.5, 0.1667, 0.555], ["C", 0.6667, 0.5, 0.555], ["C", 0.8333, 0.8333, 0.555], ["C", 0.6667, 1.0, 0.555], ["C", 0.8333, 0.3333, 0.555], ["C", 0.0, 0.6667, 0.555], ["C", 0.0, 0.1667, 0.555], ["Si", 0.1667, 0.5, 0.5117], ["Si", 0.3333, 0.8333, 0.5117], ["Si", 0.1667, 1.0, 0.5117], ["Si", 0.3333, 0.3333, 0.5117], ["Si", 0.5, 0.6667, 0.5117], ["Si", 0.5, 0.1667, 0.5117], ["Si", 0.6667, 0.5, 0.5117], ["Si", 0.8333, 0.8333, 0.5117], ["Si", 0.6667, 1.0, 0.5117], ["Si", 0.8333, 0.3333, 0.5117], ["Si", 0.0, 0.6667, 0.5117], ["Si", 0.0, 0.1667, 0.5117], ["C", 0.1667, 0.6667, 0.4973], ["C", 0.3333, 0.0, 0.4973], ["C", 0.1667, 0.1667, 0.4973], ["C", 0.3333, 0.5, 0.4973], ["C", 0.5, 0.8333, 0.4973], ["C", 0.5, 0.3333, 0.4973], ["C", 0.6667, 0.6667, 0.4973], ["C", 0.8333, 0.0, 0.4973], ["C", 0.6667, 0.1667, 0.4973], ["C", 0.8333, 0.5, 0.4973], ["C", 0.0, 0.8333, 0.4973], ["C", 0.0, 0.3333, 0.4973], ["Si", 0.1667, 0.6667, 0.4541], ["Si", 0.3333, 0.0, 0.4541], ["Si", 0.1667, 0.1667, 0.4541], ["Si", 0.3333, 0.5, 0.4541], ["Si", 0.5, 0.8333, 0.4541], ["Si", 0.5, 0.3333, 0.4541], ["Si", 0.6667, 0.6667, 0.4541], ["Si", 0.8333, 0.0, 0.4541], ["Si", 0.6667, 0.1667, 0.4541], ["Si", 0.8333, 0.5, 0.4541], ["Si", 0.0, 0.8333, 0.4541], ["Si", 0.0, 0.3333, 0.4541], ["C", 1.0, 0.5, 0.4398], ["C", 0.1667, 0.8333, 0.4398], ["C", 0.0, 0.0, 0.4398], ["C", 0.1667, 0.3333, 0.4398], ["C", 0.3333, 0.6667, 0.4398], ["C", 0.3333, 0.1667, 0.4398], ["C", 0.5, 0.5, 0.4398], ["C", 0.6667, 0.8333, 0.4398], ["C", 0.5, 1.0, 0.4398], ["C", 0.6667, 0.3333, 0.4398], ["C", 0.8333, 0.6667, 0.4398], ["C", 0.8333, 0.1667, 0.4398], ["Si", 1.0, 0.5, 0.3965], ["Si", 0.1667, 0.8333, 0.3965], ["Si", 0.0, 0.0, 0.3965], ["Si", 0.1667, 0.3333, 0.3965], ["Si", 0.3333, 0.6667, 0.3965], ["Si", 0.3333, 0.1667, 0.3965], ["Si", 0.5, 0.5, 0.3965], ["Si", 0.6667, 0.8333, 0.3965], ["Si", 0.5, 1.0, 0.3965], ["Si", 0.6667, 0.3333, 0.3965], ["Si", 0.8333, 0.6667, 0.3965], ["Si", 0.8333, 0.1667, 0.3965], ["C", 0.1667, 0.6667, 0.3821], ["C", 0.3333, 0.0, 0.3821], ["C", 0.1667, 0.1667, 0.3821], ["C", 0.3333, 0.5, 0.3821], ["C", 0.5, 0.8333, 0.3821], ["C", 0.5, 0.3333, 0.3821], ["C", 0.6667, 0.6667, 0.3821], ["C", 0.8333, 0.0, 0.3821], ["C", 0.6667, 0.1667, 0.3821], ["C", 0.8333, 0.5, 0.3821], ["C", 0.0, 0.8333, 0.3821], ["C", 0.0, 0.3333, 0.3821], ["H", 0.1667, 0.6667, 0.3576], ["H", 0.3333, 0.0, 0.3576], ["H", 0.1667, 0.1667, 0.3576], ["H", 0.3333, 0.5, 0.3576], ["H", 0.5, 0.8333, 0.3576], ["H", 0.5, 0.3333, 0.3576], ["H", 0.6667, 0.6667, 0.3576], ["H", 0.8333, 0.0, 0.3576], ["H", 0.6667, 0.1667, 0.3576], ["H", 0.8333, 0.5, 0.3576], ["H", 0.0, 0.8333, 0.3576], ["H", 0.0, 0.3333, 0.3576], ["Si", 0.999, 0.4979, 0.999], ["Si", 0.1634, 0.8275, 0.9999], ["Si", 0.9978, 0.9984, 0.0002], ["Si", 0.164, 0.3298, 0.999], ["Si", 0.3329, 0.6649, 0.9975], ["Si", 0.3299, 0.1659, 0.0009], ["Si", 0.495, 0.4956, 0.9994], ["Si", 0.663, 0.8349, 0.9978], ["Si", 0.4991, 0.9987, 0.0021], ["Si", 0.6656, 0.331, 0.0005], ["Si", 0.8317, 0.6634, 0.0004], ["Si", 0.8269, 0.1619, 0.9986], ["C", 0.1654, 0.6632, 0.0135], ["C", 0.3293, 0.9975, 0.014], ["C", 0.164, 0.1648, 0.0146], ["C", 0.3307, 0.4974, 0.0135], ["C", 0.4976, 0.8311, 0.0143], ["C", 0.4983, 0.3318, 0.0142], ["C", 0.6636, 0.665, 0.0126], ["C", 0.8309, 0.9985, 0.0139], ["C", 0.6652, 0.1659, 0.015], ["C", 0.8331, 0.4984, 0.0143], ["C", 0.9983, 0.8305, 0.0141], ["C", 0.9967, 0.3302, 0.0126], ["Si", 0.1666, 0.6658, 0.057], ["Si", 0.3321, 0.9992, 0.0576], ["Si", 0.166, 0.1665, 0.0576], ["Si", 0.3329, 0.4996, 0.0569], ["Si", 0.4998, 0.8325, 0.0573], ["Si", 0.4996, 0.3332, 0.0575], ["Si", 0.6658, 0.6665, 0.0568], ["Si", 0.8324, 0.9998, 0.0571], ["Si", 0.6669, 0.1667, 0.0578], ["Si", 0.8337, 0.4999, 0.0575], ["Si", 0.9997, 0.8326, 0.0575], ["Si", 0.9993, 0.3326, 0.0568], ["C", 0.1667, 0.5, 0.0719], ["C", 0.3333, 0.8333, 0.0719], ["C", 0.1667, 1.0, 0.0719], ["C", 0.3333, 0.3333, 0.0719], ["C", 0.5, 0.6667, 0.0719], ["C", 0.5, 0.1667, 0.0719], ["C", 0.6667, 0.5, 0.0719], ["C", 0.8333, 0.8333, 0.0719], ["C", 0.6667, 1.0, 0.0719], ["C", 0.8333, 0.3333, 0.0719], ["C", 0.0, 0.6667, 0.0719], ["C", 0.0, 0.1667, 0.0719], ["Si", 0.1667, 0.5, 0.1152], ["Si", 0.3333, 0.8333, 0.1152], ["Si", 0.1667, 1.0, 0.1152], ["Si", 0.3333, 0.3333, 0.1152], ["Si", 0.5, 0.6667, 0.1152], ["Si", 0.5, 0.1667, 0.1152], ["Si", 0.6667, 0.5, 0.1152], ["Si", 0.8333, 0.8333, 0.1152], ["Si", 0.6667, 1.0, 0.1152], ["Si", 0.8333, 0.3333, 0.1152], ["Si", 0.0, 0.6667, 0.1152], ["Si", 0.0, 0.1667, 0.1152], ["C", 0.1667, 0.6667, 0.1296], ["C", 0.3333, 0.0, 0.1296], ["C", 0.1667, 0.1667, 0.1296], ["C", 0.3333, 0.5, 0.1296], ["C", 0.5, 0.8333, 0.1296], ["C", 0.5, 0.3333, 0.1296], ["C", 0.6667, 0.6667, 0.1296], ["C", 0.8333, 0.0, 0.1296], ["C", 0.6667, 0.1667, 0.1296], ["C", 0.8333, 0.5, 0.1296], ["C", 0.0, 0.8333, 0.1296], ["C", 0.0, 0.3333, 0.1296], ["Si", 0.1667, 0.6667, 0.1728], ["Si", 0.3333, 0.0, 0.1728], ["Si", 0.1667, 0.1667, 0.1728], ["Si", 0.3333, 0.5, 0.1728], ["Si", 0.5, 0.8333, 0.1728], ["Si", 0.5, 0.3333, 0.1728], ["Si", 0.6667, 0.6667, 0.1728], ["Si", 0.8333, 0.0, 0.1728], ["Si", 0.6667, 0.1667, 0.1728], ["Si", 0.8333, 0.5, 0.1728], ["Si", 0.0, 0.8333, 0.1728], ["Si", 0.0, 0.3333, 0.1728], ["C", 1.0, 0.5, 0.1871], ["C", 0.1667, 0.8333, 0.1871], ["C", 0.0, 0.0, 0.1871], ["C", 0.1667, 0.3333, 0.1871], ["C", 0.3333, 0.6667, 0.1871], ["C", 0.3333, 0.1667, 0.1871], ["C", 0.5, 0.5, 0.1871], ["C", 0.6667, 0.8333, 0.1871], ["C", 0.5, 1.0, 0.1871], ["C", 0.6667, 0.3333, 0.1871], ["C", 0.8333, 0.6667, 0.1871], ["C", 0.8333, 0.1667, 0.1871], ["Si", 1.0, 0.5, 0.2304], ["Si", 0.1667, 0.8333, 0.2304], ["Si", 0.0, 0.0, 0.2304], ["Si", 0.1667, 0.3333, 0.2304], ["Si", 0.3333, 0.6667, 0.2304], ["Si", 0.3333, 0.1667, 0.2304], ["Si", 0.5, 0.5, 0.2304], ["Si", 0.6667, 0.8333, 0.2304], ["Si", 0.5, 1.0, 0.2304], ["Si", 0.6667, 0.3333, 0.2304], ["Si", 0.8333, 0.6667, 0.2304], ["Si", 0.8333, 0.1667, 0.2304], ["C", 0.1667, 0.6667, 0.2448], ["C", 0.3333, 0.0, 0.2448], ["C", 0.1667, 0.1667, 0.2448], ["C", 0.3333, 0.5, 0.2448], ["C", 0.5, 0.8333, 0.2448], ["C", 0.5, 0.3333, 0.2448], ["C", 0.6667, 0.6667, 0.2448], ["C", 0.8333, 0.0, 0.2448], ["C", 0.6667, 0.1667, 0.2448], ["C", 0.8333, 0.5, 0.2448], ["C", 0.0, 0.8333, 0.2448], ["C", 0.0, 0.3333, 0.2448], ["H", 0.1667, 0.6667, 0.2693], ["H", 0.3333, 0.0, 0.2693], ["H", 0.1667, 0.1667, 0.2693], ["H", 0.3333, 0.5, 0.2693], ["H", 0.5, 0.8333, 0.2693], ["H", 0.5, 0.3333, 0.2693], ["H", 0.6667, 0.6667, 0.2693], ["H", 0.8333, 0.0, 0.2693], ["H", 0.6667, 0.1667, 0.2693], ["H", 0.8333, 0.5, 0.2693], ["H", 0.0, 0.8333, 0.2693], ["H", 0.0, 0.3333, 0.2693], ["O", 0.1685, 0.3195, 0.9616], ["O", 0.0393, 0.3853, 0.8361], ["Mg", 0.8795, 0.3197, 0.9321], ["Hf", 0.6599, 0.1794, 0.6956], ["O", 0.5017, 0.99, 0.7832], ["N", 0.8522, 0.1219, 0.8114], ["Mg", 0.322, 0.4931, 0.6856], ["Mg", 0.7479, 0.6104, 0.8209], ["Hf", 0.8702, 0.1943, 0.8658], ["Hf", 0.4914, 0.3536, 0.698], ["Hf", 0.0443, 0.9601, 0.8771], ["O", 0.7456, 0.2765, 0.8472], ["Mg", 0.2848, 0.4859, 0.7499], ["O", 0.2911, 0.3856, 0.8415], ["O", 0.3283, 0.4665, 0.9022], ["N", 0.6624, 0.8429, 0.9581], ["O", 0.6718, 0.3411, 0.9632], ["O", 0.1505, 0.8083, 0.7921], ["O", 0.1653, 0.8221, 0.9615], ["O", 0.7446, 0.151, 0.9029], ["O", 0.2208, 0.1504, 0.8975], ["Hf", 0.6184, 0.9891, 0.9312], ["O", 0.3315, 0.1703, 0.6679], ["O", 0.713, 0.2603, 0.7842], ["Hf", 0.1962, 0.4909, 0.8714], ["Hf", 0.0866, 0.2303, 0.8149], ["Hf", 0.8462, 0.9151, 0.8103], ["O", 0.8747, 0.8211, 0.8484], ["O", 0.6765, 0.8833, 0.7785], ["O", 0.6697, 0.6555, 0.9128], ["O", 0.5936, 0.4831, 0.7846], ["N", 0.5345, 0.2185, 0.7258], ["O", 0.4894, 0.4826, 0.9604], ["Hf", 0.0033, 0.7605, 0.7594], ["Mg", 0.2183, 0.997, 0.8144], ["Hf", 0.1262, 0.9899, 0.6956], ["O", 0.4955, 0.4997, 0.6642], ["O", 0.3466, 0.6778, 0.6661], ["O", 0.8912, 0.5383, 0.771], ["Hf", 0.6868, 0.4072, 0.7568], ["Mg", 0.4065, 0.4431, 0.8018], ["Hf", 0.4826, 0.8013, 0.8094], ["O", 0.2209, 0.3243, 0.7786], ["O", 0.6661, 0.8276, 0.6646], ["O", 0.2869, 0.6771, 0.8414], ["O", 0.4955, 0.3331, 0.9091], ["O", 0.1955, 0.9823, 0.7397], ["N", 0.8365, 0.6599, 0.6645], ["Mg", 0.8872, 0.4064, 0.8105], ["Mg", 0.7783, 0.4563, 0.8677], ["O", 0.525, 0.0049, 0.6656], ["O", 0.4186, 0.6196, 0.7815], ["Hf", 0.3714, 0.8557, 0.8768], ["O", 0.1576, 0.3383, 0.6638], ["O", 0.9032, 0.5688, 0.8347], ["O", 0.1786, 0.6587, 0.8968], ["O", 0.8438, 0.1832, 0.6666], ["Mg", 0.1054, 0.7092, 0.8321], ["Mg", 0.3874, 0.9926, 0.7456], ["O", 0.654, 0.0214, 0.7217], ["Hf", 0.0122, 0.2777, 0.7025], ["O", 0.9967, 0.5005, 0.9607], ["N", 0.0601, 0.036, 0.7981], ["N", 0.6978, 0.5305, 0.7179], ["Mg", 0.1174, 0.1303, 0.7546], ["Mg", 0.62, 0.6801, 0.7629], ["Hf", 0.7504, 0.0947, 0.7683], ["O", 0.8323, 0.6606, 0.9617], ["O", 0.6657, 0.3379, 0.6651], ["O", 0.1792, 0.8925, 0.8567], ["Mg", 0.3318, 0.0046, 0.9445], ["Mg", 0.4765, 0.6522, 0.9332], ["O", 0.0308, 0.6729, 0.7192], ["O", 0.4972, 0.0051, 0.9648], ["O", 0.8258, 0.748, 0.7825], ["O", 0.8426, 0.4955, 0.911], ["Hf", 0.8368, 0.8423, 0.9366], ["O", 0.1653, 0.4785, 0.7149], ["O", 0.3268, 0.1668, 0.9628], ["O", 0.172, 0.8486, 0.6665], ["O", 0.9934, 0.9885, 0.9631], ["O", 0.352, 0.822, 0.7201], ["O", 0.339, 0.6644, 0.961], ["O", 0.3839, 0.4178, 0.7213], ["O", 0.5773, 0.7194, 0.72], ["Hf", 0.8721, 0.5302, 0.6936], ["O", 0.0239, 0.1294, 0.8574], ["O", 0.8423, 0.338, 0.7143], ["O", 0.8461, 0.9485, 0.8986], ["O", 0.5184, 0.8083, 0.8996], ["Hf", 0.6625, 0.4795, 0.9333], ["O", 0.9285, 0.8563, 0.7211], ["Mg", 0.6763, 0.77, 0.8753], ["Hf", 0.7542, 0.7372, 0.6957], ["Hf", 0.2964, 0.2983, 0.9318], ["O", 0.4324, 0.9975, 0.9093], ["O", 0.0148, 0.5142, 0.6642], ["Hf", 0.4133, 0.3144, 0.8646], ["O", 0.619, 0.7537, 0.8311], ["O", 0.8057, 0.1554, 0.9612], ["O", 0.0121, 0.3541, 0.8942], ["O", 0.9864, 0.9821, 0.6636], ["O", 0.9371, 0.181, 0.7457], ["O", 0.0049, 0.8163, 0.9116], ["O", 0.1171, 0.1633, 0.7104], ["Hf", 0.5646, 0.1376, 0.8217], ["Hf", 0.0449, 0.6622, 0.929], ["N", 0.4039, 0.1801, 0.8307], ["Mg", 0.1882, 0.6838, 0.694], ["Hf", 0.5168, 0.8419, 0.6975], ["N", 0.5166, 0.9554, 0.8436], ["O", 0.609, 0.4758, 0.8536]]}, "definitions": "The barrier for holes is the channel's valence edge less the insulator's, and that for electrons is the insulator's conduction edge less the channel's. By our own rule, the glass's valence edge passes over one filled level for every 20 anions, which in oxides usually puts it 0.2 to 0.7 eV under the highest, and with nitrogen can put it further. Its conduction edge passes over up to as many empty levels that are spread over fewer than ten atoms.", "run_times": ["r²SCAN and HSE06 on the channel's crystal (8 atoms): 8 s on 16 vCPUs (Intel Xeon).", "melt, quench and vibrations of the glass with PET-MAD, 6 runs (109 atoms): 982 to 1,093 s each on 4 vCPUs (Intel Xeon).", "r²SCAN relaxation of the glass in the DFT code, 6 runs (109 atoms): 286 to 895 s each on 16 vCPUs (Intel Xeon).", "levels of the glass in the DFT code, once with HSE06 and twice with dielectric-dependent PBE0, 6 runs (109 atoms): 573 to 1,257 s each on 16 vCPUs (Intel Xeon).", "melt and quench of the insulator on the channel with PET-MAD, 10 runs (280 atoms): 1,103 to 1,906 s each on 16 vCPUs (AMD EPYC, Intel Xeon).", "r²SCAN relaxation of the stack in the DFT code, 10 runs (376 atoms): 201 to 757 s each on 16 vCPUs (Intel Xeon)."]}